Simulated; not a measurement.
{"formula": "Y5Mg24", "space_group": "I-43m", "property": "pair of antisites", "of": {"defect": "Mg and Y on each other's sites", "charge": 0}, "method": {"name": "r²SCAN supercell, relaxed in a fixed cell", "program": "dft", "known_error": "It wasn't checked against measurement; in our tests larger cells changed it by up to 0.52 eV, and may change it by more where the two atoms aren't neighbours or leave their sites."}, "notes": ["Two nearby atoms of unlike elements, from among Mg and Y, were exchanged in a ferromagnetic supercell of 58 atoms that repeats every 11.3 Å, and all atoms were relaxed in the fixed cell.", "An element's sites are numbered in the order in which the structure lists them."], "caution": "The crystal's structure or ground state is in some doubt; see the notes after the results.", "values": {"energy_to_exchange_two_nearby_atoms_eV": 0.31}, "structure": {"cell": {"a": 11.255}, "sites": [["Y", "2a", 0, 0, 0], ["Y", "8c", 0.1876, 0.1876, 0.1876], ["Mg", "24g", 0.09, 0.09, 0.7189], ["Mg", "24g", 0.1438, 0.1438, 0.4683]], "relaxed_in": "r²SCAN", "starting_structure": "a calculated one from the Materials Project"}, "ground_state": {"method": "r²SCAN", "program": "dft", "energy_above_hull_meV_per_atom": 10, "magnetic_order": "ferromagnetic", "kind_of_order_is_decided_in_this_method": false}, "notes_on_the_results": {"notes": ["The cheapest pair is Mg2–Y2 (3.23 Å), whose exchange takes 0.31 eV.", "The mean distance to the atoms that were nearest to each site goes from 3.14 to 3.29 Å with Y on Mg2's site (4 Mg, which end at 3.09 to 3.37 Å) and from 3.44 to 3.44 Å with Mg on Y2's site (11 Mg and 1 Y, which end at 3.16 to 3.64 Å).", "It changes the crystal's net moment by −0.21 μB.", "A learned potential (PET-OMat) gave DFT its first guesses, and found no other low minimum by pushing the atoms around this pair, leaving aside any in which it goes back. Also relaxed: Mg2–Y2 (3.65 Å), 0.17 eV higher; Mg2–Y1 (5.75 Å), 0.35 eV higher; another Mg2–Y1 (5.75 Å), 0.35 eV higher; Mg2–Y1 (5.68 Å), 0.37 eV higher; Mg1–Y2 (3.56 Å), 0.76 eV higher; Mg1–Y2 (3.48 Å), 0.77 eV higher; Mg1–Y1 (3.47 Å), 1.12 eV higher. That comparison is only on the relaxation's coarser k-points.", "The remaining notes are on the crystal's structure and ground state.", "The magnetic order is undecided, since the lowest states are too close to rank with confidence. DFT often gives a metal weak moments that the real one lacks, so this one's may not be real."]}, "run_times": {"this_property": ["The learned potential PET-OMat, relaxations of a supercell with an antisite pair (58 atoms, 8 defect positions): 36 s on 16 vCPUs (AMD EPYC).", "r²SCAN relaxation in a fixed cell, 9 runs (58 atoms, 3×3×3 k-mesh, spin-polarised): from 3.5 min to 5.9 min (both of those: 4 steps) on 16 vCPUs (AMD EPYC), summing to 42 min.", "r²SCAN single point, 4 runs (spin-polarised): from 46 s (29 atoms, 54 k-points) to 14 min (58 atoms, 5×5×5 k-mesh) on 16 vCPUs, summing to 17 min.", "Together these used 16 vCPU-hours.", "Its runs, timed or not, include those on the perfect crystal."]}}